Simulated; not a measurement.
{"formula": "W3Mn", "space_group": "Pm-3n", "property": "relaxed structure and formation energy", "method": {"name": "r²SCAN", "program": "our DFT code", "known_error": "On magnetic metals in our tests, it missed measured formation enthalpies by 0.08 eV per atom and volumes by 2% on average. Its competing phases and elements may have used any of our builds. Put on one zero, their energies agreed within 0.13 meV per atom in nine of ten, but about one magnetic run in fifty ended in another state."}, "notes": ["A learned potential took the relaxation's first steps, and DFT finished it. No distortion of lower symmetry was looked for, except any that an order of spins or orbitals brings, so the crystal may be unstable against one.", "The values with spin–orbit coupling rest on a further run, with no atom moved and the spins started along c. All the others leave it out. In our tests on six compounds, our DFT code and VASP differed by 0.01 eV per atom on average in the coupling's effect on the formation energy.", "The hull is built from a list of measured and predicted phases of these elements, in the same method. Most of those were relaxed by a learned potential and then loosely by DFT, which in a few left the potential's cell as it was.", "In our tests the cohesive energies of 22 transition metals missed by 0.4 eV per atom on average, and a compound carries its elements' errors in proportion.", "The states at the Fermi level are averaged over about 0.1 eV.", "The formation energy is relative to bcc W and antiferromagnetic δ-Mn (lower in r²SCAN than its usual form).", "r²SCAN can give a metal moments that are too large, or that the real one lacks, and can choose the wrong order."], "values": {"formation_energy_eV_per_atom": 0.139, "energy_above_hull_meV_per_atom": 139, "cohesive_energy_eV_per_atom": 6.64, "band_gap_eV": 0.0, "states_at_fermi_level_per_eV_per_atom": 0.69, "unenhanced_sommerfeld_coefficient_mJ_per_K2_per_mol_of_atoms": 1.62, "density_g_per_cm3": 16.61, "volume_Å3_per_atom": 15.15, "magnetic_order": "antiferromagnetic", "kind_of_order_is_decided_in_this_method": true, "net_moment_μB_per_formula_unit": 0.0, "formation_energy_with_spin_orbit_eV_per_atom": 0.154, "band_gap_with_spin_orbit_eV": 0.0, "states_at_fermi_level_with_spin_orbit_per_eV_per_atom": 0.72, "dimensions_of_bonding": 3, "is_polar": false, "nearest_neighbours_Å": {"W–W": 2.47, "W–Mn": 2.77}, "neighbours": {"W": "10 W (2 at 2.47 and 8 at 3.03 Å) and 4 Mn at 2.77 Å", "Mn": "12 W at 2.77 Å [icosahedron]"}, "lowest_mixture_of_other_formulas": [{"formula": "W", "share_of_atoms": 0.75}, {"formula": "Mn", "share_of_atoms": 0.25}], "energy_above_that_mixture_meV_per_atom": 139}, "structure": {"cell": {"a": 4.949}, "sites": [["W", "6c", 0.25, 0, 0.5], ["Mn", "2a", 0, 0, 0]], "relaxed_in": "r²SCAN", "before_relaxation": {"source": "a calculated one from the Alexandria database", "space_group": "Pm-3n", "cell": {"a": 4.94}, "sites": [["W", "6c", 0.25, 0, 0.5], ["Mn", "2a", 0, 0, 0]]}}, "notes_on_the_results": {"notes": ["Another structure of this formula, one built by analogy with a form of VW₃, in space group Fm-3m, lies 26 meV per atom above the crystal."]}, "run_times": {"relaxation_and_ground_state": ["The learned potential PET-OMat, first guess at the structure, which DFT may not use (8 atoms): 8 s on 4 vCPUs (AMD EPYC).", "Our DFT code, r²SCAN single point, 8 runs: from 7 s (8 atoms, 500 k-points, light settings) to 27 s (16 atoms, 6×6×6 k-mesh, spin-polarised, light settings) on 4 vCPUs (Intel Xeon), summing to 1.9 min.", "Our DFT code, r²SCAN single point, 4 runs (16 atoms, spin-polarised): from 18 s (250 k-points, light settings) to 42 s (432 k-points) on 16 vCPUs (Intel Xeon), summing to 1.7 min.", "Our DFT code, r²SCAN relaxation, 2 runs (spin-polarised): 8 s (8 atoms, 500 k-points, 6 steps) and 45 s (16 atoms, 160 k-points, 5 steps) on 16 vCPUs (Intel Xeon).", "Our DFT code, r²SCAN single point with band energies (16 atoms, 432 k-points, bands at 45 k-points, spin-polarised): 19 s on 16 vCPUs (AMD EPYC).", "Our DFT code, r²SCAN single point with density of states (16 atoms, 5×5×5 k-mesh, 10×10×10 k-mesh for the density of states, spin-polarised): 13 s on 16 vCPUs (AMD EPYC).", "Our DFT code, r²SCAN+SOC single point with density of states (16 atoms, 5×5×5 k-mesh, 10×10×10 k-mesh for the density of states): 62 s on 16 vCPUs (Intel Xeon).", "Together these used 74 vCPU-minutes."]}}